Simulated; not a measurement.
{"formula": "NaBaPdH3", "space_group": "P6_3/mmc", "property": "orbital make-up of the electronic states", "method": {"name": "r²SCAN, with Löwdin's projections of the states", "program": "our DFT code", "known_error": "In our tests on 61 crystals, our DFT code and VASP agreed within 0.05 eV on a centre and 1 point on a share nine times in ten, but another choice of orbitals often changes a share by 10 to 60% of itself, and typically moves a centre by 0.1 eV, or by 0.3 for an early metal's d and 0.7 for a metal's p."}, "notes": ["Our DFT code projects the states on free atoms' orbitals, made orthogonal by Löwdin's method, and our own script averages over energy, so counts and shares are approximate.", "A shell's centre is the mean energy of the middle 80% of its filled states, over all its element's atoms, and its marks are the means around their 10% and 90% points. Its count includes its share of the bonds, so a formally empty shell has one too.", "Energies are from the valence-band top, and states are counted down to −12 eV, or −17 for Ba 5p. A shell may have gaps between its marks, so its centre is a mean and needn't be a level. Weight in a distant band can pull a mark far out, and the centre too.", "The shares of the highest filled and the lowest empty state are means over any states that are degenerate with them. Those within 0.3 eV can differ, since a flatter band nearby can outweigh that state.", "The empty d shell of Ba is projected on for the shares, and not for the counts.", "The d shell of Ba is wide enough to take in part of the neighbours' states, so its weight in the filled states can be too high.", "These states are calculated without spin–orbit coupling, which would split Ba 5p.", "The remaining notes are on the crystal's structure and ground state.", "The gap in r²SCAN is typically 20 to 30% too narrow, by our tests."], "caution": "Some of these results are doubtful; see the notes after them.", "structure": {"cell": {"a": 6.066, "c": 6.055}, "sites": [["Na", "2a", 0, 0, 0], ["Ba", "2c", "1/3", "2/3", 0.25], ["Pd", "2d", "1/3", "2/3", 0.75], ["H", "6h", 0.8312, 0.6624, 0.25]], "relaxed_in": "r²SCAN", "starting_structure": "a calculated one from the Materials Project"}, "values": {"filled_shells": {"Ba 5p": {"electrons_per_atom": 6.0, "centre_eV": -13.1, "lower_mark_eV": -13.3, "upper_mark_eV": -12.9}, "Pd 4d": {"electrons_per_atom": 9.6, "centre_eV": -2.26, "lower_mark_eV": -4.4, "upper_mark_eV": -0.8}, "H 1s": {"electrons_per_atom": 1.5, "centre_eV": -3.57, "lower_mark_eV": -5.1, "upper_mark_eV": -0.6}}, "shares_within_0.3_eV_of_the_valence_band_top_percent": {"Pd 4d": 47, "H 1s": 39, "Ba 5d": 10, "the rest": 5}, "shares_within_0.3_eV_of_the_conduction_band_bottom_percent": {"Ba 5d": 51, "H 1s": 5, "Pd 4d": 3, "the rest": 41}, "shares_of_the_highest_filled_state_percent": {"H 1s": 46, "Pd 4d": 44, "Ba 5d": 5, "the rest": 5}, "shares_of_the_lowest_empty_state_percent": {"Ba 5d": 54, "Pd 4d": 3, "H 1s": 3, "the rest": 39}}, "ground_state": {"method": "r²SCAN", "program": "our DFT code", "energy_above_hull_meV_per_atom": 0, "magnetic_order": "none"}, "notes_on_the_results": {"notes": ["The highest energy at which Ba 5p holds most of the states is −12.96 eV, and the next band begins 6.80 eV above that.", "The rest of the states lies in shells that aren't named, such as most elements' outer s, or in no orbital, as between the atoms. At the conduction-band bottom it is so large that the named shells are a poor description. Most metals' empty p shells aren't projected on, so their neighbours' counts and shares take in part of that weight."]}, "run_times": {"this_property": ["Our DFT code, r²SCAN single point with density of states, 2 runs (12 atoms, 100 k-points, 1,089-point k-mesh for the density of states): 9 s each on 16 vCPUs (AMD EPYC).", "Of these, the runs added for the analysis of the shells (methods run: r²SCAN) used 2.4 vCPU-minutes.", "Of these, the runs added for the analysis of the band edges (methods run: r²SCAN) used 2.4 vCPU-minutes.", "A calculation may also rest on runs that weren't added for it."]}}